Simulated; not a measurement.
{"formula": "Mn3RhIr12", "space_group": "P4/mmm", "property": "magnetic ground state among collinear orders", "method": {"name": "r²SCAN", "program": "dft", "known_error": "On metals of V to Ni other than oxides and halides in our tests, it told rightly whether a magnet has a net moment or is an antiferromagnet in 82 of 96, made strong magnets' net moments 14% too large on average, and gave moments to 13 of 22 that have no magnetic order. Its competing phases and elements may have used any of our builds. Put on one zero, their energies agreed within 0.13 meV per atom in nine of ten, but about one magnetic run in fifty ended in another state."}, "notes": ["The moments are spins alone, and a site's is that within a sphere whose radius is about 0.4 of its atom's shortest bond.", "A label such as Mn1 counts that element's sites, in the structure's order.", "The values with spin–orbit coupling rest on a further run, with no atom moved and the spins started along c. All the others leave it out.", "Plain r²SCAN's moments in the antiferromagnetic metals that we tested were about right where the measured ones are large, but 1 to 2 μB too high where those are about 2 μB or less. Plain r²SCAN also gives moments, small or large, to many metals that have no magnetic order."], "caution": "Some of these results are doubtful; see the notes after them.", "structure": {"cell": {"a": 3.82, "c": 15.313}, "sites": [["Mn", "1a", 0, 0, 0], ["Mn", "2g", 0, 0, 0.2501], ["Rh", "1b", 0, 0, 0.5], ["Ir", "1c", 0.5, 0.5, 0], ["Ir", "1d", 0.5, 0.5, 0.5], ["Ir", "2h", 0.5, 0.5, 0.2494], ["Ir", "4i", 0, 0.5, 0.1252], ["Ir", "4i", 0, 0.5, 0.3748]], "relaxed_in": "r²SCAN", "starting_structure": "a calculated one from the Alexandria database"}, "values": {"magnetic_order": "antiferromagnetic", "kind_of_order_is_decided_in_this_method": true, "net_moment_μB_per_formula_unit": 0.0, "site_moments_μB": {"Mn1": [3.45, -3.45], "Mn2": [3.38, -3.38], "Ir1": [0.03, -0.03], "Ir3": [0.09, -0.09], "Ir5": [0.2, -0.2]}, "with_spin_orbit": {"sizes_of_spin_moments_μB": {"Mn": 3.4, "Ir": {"from": 0.0, "to": 0.17}}}, "without_it_on_the_same_k_points": {"sizes_of_spin_moments_μB": {"Mn": 3.4, "Ir": {"from": 0.0, "to": 0.19}}}, "list_of_orders": [{"order": "the ground state's order (spins opposed in all of the Mn1–Mn2 pairs at 3.80 Å, none of the Mn1–Mn1 pairs at 3.82 Å and all of the Mn2–Mn2 pairs at 7.71 Å)", "energy_meV_per_magnetic_atom": -62}, {"order": "spins opposed in all of the Mn1–Mn2 pairs at 3.80 Å, none of the Mn1–Mn1 pairs at 3.82 Å and none of the Mn2–Mn2 pairs at 7.71 Å", "energy_meV_per_magnetic_atom": -46}, {"order": "spins opposed in none of the Mn1–Mn2 pairs at 3.80 Å, half of the Mn1–Mn1 pairs at 3.82 Å and all of the Mn2–Mn2 pairs at 7.71 Å", "energy_meV_per_magnetic_atom": -45}, {"order": "parallel spins", "energy_meV_per_magnetic_atom": 0}]}, "ground_state": {"method": "r²SCAN", "program": "dft", "energy_above_hull_meV_per_atom": 24}, "notes_on_the_results": {"notes": ["By their coarse meshes of k-points, the list's energies can be several meV off.", "Spins are opposed in all of the Mn1–Mn2 pairs at 3.83 Å and in none of the Mn1–Mn1 pairs at 5.40 Å. The spins form alternating (001) layers, 3.8 to 7.7 Å apart.", "This is the lowest state found from 14 collinear starts. The list's distances and energies, per Mn, are from rougher runs with fewer k-points, on the structure relaxed from parallel spins. With the two compared states relaxed and with the full k-points, this state lies 62 meV per Mn below parallel spins. The list leaves out further states, from −34 up."]}}